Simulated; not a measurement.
{"formula": "CaMnOSe", "space_group": "Cmc2_1", "property": "lattice thermal conductivity", "of": {"temperature_K": 300}, "method": {"name": "the phonons' Boltzmann equation with three-phonon, four-phonon and isotope scattering but none by spins, and wave-like tunnelling between branches, on forces from r²SCAN", "program": "The DFT code, phono3py 4.13 and FourPhonon 1.3, with our own scripts for the force constants", "known_error": "In our test of r²SCAN near 300 K on 44 crystals that are bonded in three dimensions, it lay typically 13% above single crystals' measured values and 50% above polycrystals', and one in ten was off by a factor of 2. None of those was a metal or a magnet, or held hydrogen."}, "notes": ["The crystal is taken as perfectly ordered, and any mixing of its elements on one kind of site, as in a solid solution, would usually lower the conductivity, and greatly if their masses differ widely.", "The conductivity is a mean over directions, for the perfect lattice as it is at 0 K, whether or not that survives to this temperature.", "The force constants were fitted to the forces in 86 randomly displaced supercells, with Born charges found by perturbation theory with PBEsol+U, on the crystal as relaxed in that, with a U of 3.9 eV on Mn.", "The strongest bonds set the cubic forces' share, which says little of a loosely held atom.", "The carriers' medians are weighted by the heat that each mode carries, and that of the free path needn't be the product of the other two. These medians follow whichever modes still carry the heat, so more scattering can raise them.", "Branches are counted from the lowest at each wavevector.", "The phonons' mesh has 1,350 wavevectors, and a listed mode's share of the heat is that of all its equivalent wavevectors together. The modes nearest Γ also stand for the longer waves that the mesh misses, so their shares, and those of the lowest frequencies, depend on the mesh.", "Tunnelling between branches is in the conductivity, and is left out of the shares of the heat and of the medians.", "The heat capacity and the diffusivity too are the vibrations' alone.", "Wavevectors q are in the reciprocal axes of the conventional cell. After ≡ comes the shortest equivalent one.", "The remaining notes are on the crystal's structure and ground state.", "r²SCAN can choose the wrong magnetic order, or give one to a crystal that really has none."], "caution": "The crystal's structure or ground state is in some doubt; see the notes after the results.", "values": {"conductivity_W_per_m_K": 3.7, "conductivity_by_axis_W_per_m_K": {"a": 4.5, "b": 3.1, "c": 3.5}, "isotopically_pure_conductivity_W_per_m_K": 3.7, "conductivity_in_100_nm_grains_W_per_m_K": 2.6, "conductivity_by_axis_within_one_100_nm_grain_W_per_m_K": {"a": 3.1, "b": 1.9, "c": 2.6}, "frequency_below_which_heat_is_carried_in_100_nm_grains_cm-1": {"50%": 62, "90%": 168}, "percent_of_heat_by_the_lowest_three_branches_in_100_nm_grains": 65, "lattice_thermal_diffusivity_mm2_per_s": 2.0, "isochoric_heat_capacity_MJ_per_m3_K": 1.89, "heat_carriers": {"median_free_path_nm": 29, "median_speed_km_per_s": 2.4, "median_lifetime_ps": 12, "percent_of_heat_capacity_that_carries_half_the_heat": 1.2}, "frequency_below_which_heat_is_carried_cm-1": {"50%": 48, "90%": 143}, "percent_of_heat_by_frequency_cm-1": {"0 to 25": 21, "25 to 50": 31, "50 to 75": 23, "75 to 100": 8, "100 to 125": 4, "125 to 150": 4, "150 to 175": 2, "175 to 200": 1, "200 to 225": 1, "over 225": 5}, "percent_of_heat_by_branch": {"1": 36, "2": 22, "3": 17, "4": 4, "5": 5, "6": 3, "7 to 24": 13}, "modes_that_carry_the_most_heat": [{"branch": 1, "at": "q = (0, 1/5, 0)", "equivalent_wavevectors": 2, "frequency_cm-1": 12, "speed_km_per_s": 2.4, "lifetime_ps": 300, "percent_of_heat": 2.9}, {"branch": 1, "at": "q = (1/15, 1/5, 0)", "equivalent_wavevectors": 4, "frequency_cm-1": 18, "speed_km_per_s": 2.4, "lifetime_ps": 140, "percent_of_heat": 2.8}, {"branch": 1, "at": "q = (1/15, 1/5, 1/9)", "equivalent_wavevectors": 8, "frequency_cm-1": 23, "speed_km_per_s": 2.4, "lifetime_ps": 79, "percent_of_heat": 2.7}, {"branch": 3, "at": "q = (0, 1/5, 0)", "equivalent_wavevectors": 2, "frequency_cm-1": 24, "speed_km_per_s": 4.7, "lifetime_ps": 56, "percent_of_heat": 2.1}, {"branch": 1, "at": "q = (1/15, 0, 0)", "equivalent_wavevectors": 2, "frequency_cm-1": 15, "speed_km_per_s": 2.5, "lifetime_ps": 150, "percent_of_heat": 2.0}, {"branch": 3, "at": "q = (1/15, 0, 0)", "equivalent_wavevectors": 2, "frequency_cm-1": 29, "speed_km_per_s": 5.0, "lifetime_ps": 37, "percent_of_heat": 1.9}, {"branch": 2, "at": "q = (0, 0, 1/9)", "equivalent_wavevectors": 2, "frequency_cm-1": 15, "speed_km_per_s": 2.4, "lifetime_ps": 140, "percent_of_heat": 1.8}, {"branch": 2, "at": "q = (1/15, 1/5, 0)", "equivalent_wavevectors": 4, "frequency_cm-1": 19, "speed_km_per_s": 2.4, "lifetime_ps": 90, "percent_of_heat": 1.7}], "heat_capacity_weighted_anharmonic_linewidth_percent_of_frequency": 1.9, "cubic_forces_at_classical_thermal_displacements_percent_of_harmonic": 23, "four_phonon_percent_of_heat_carrying_phonons_scattering": 12, "tunnelling_percent_of_conductivity": 3}, "structure": {"cell": {"a": 3.882, "b": 13.528, "c": 5.949}, "sites": [["Ca", "4a", 0, 0.1629, 0], ["Mn", "4a", 0, 0.4504, 0.1204], ["O", "4a", 0, 0.4262, 0.4495], ["Se", "4a", 0, 0.162, 0.4951]], "relaxed_in": "r²SCAN", "starting_structure": "a calculated one from the Open Quantum Materials Database"}, "ground_state": {"method": "r²SCAN", "program": "dft", "energy_above_hull_meV_per_atom": 0, "magnetic_order": "antiferromagnetic"}, "notes_on_the_results": {"notes": ["The forces are those of the antiferromagnetic state that was calculated, at 0 K. Its spins then have less symmetry than the crystal, so the fit averages the force constants over their domains, and misses the harmonic forces by 0.5%. Heat that the spins carry is left out, and so is their scattering of phonons. That scattering would lower the lattice's part, above all where the spins are disordered. In our test at 300 K, MnF₂, MnO and MnTe, and NiO and Fe₂O₃ with a U, came out at 0.7 to 1.4 times their measured conductivities, but Cr₂O₃ at 3.4 times.", "The conductivity would be 15% higher without four-phonon scattering, and unchanged in the relaxation-time approximation.", "Our own correction for the longest sound waves, which phono3py's mesh samples poorly, gives 11% of the conductivity.", "The grains' walls are taken to scatter every phonon. The conductivity in grains includes 0.12 W/(m K) of tunnelling, which was calculated again with the walls' scattering added to the modes' widths. The values by axis within one grain include tunnelling.", "Tunnelling isn't calculated again for the mean values without four-phonon scattering and with one isotope of each element, but is held at 0.12 W/(m K).", "By the fitted force constants, the lowest optical mode at Γ is 57 cm⁻¹, moving the atoms mostly along b, with 46% of its kinetic energy on Se, 35% on Mn and 16% on Ca; and the lowest mode of the waves that double the cell, at the zone-boundary point q = (1, 0, 0) ≡ (0, 1, 0), is 51 cm⁻¹, moving the atoms mostly along c, with 49% of its kinetic energy on Se, 26% on Mn and 21% on Ca. A mode can be low because its atoms are heavy, so these shares needn't show which atom is held most loosely.", "A separate calculation of its harmonic spectrum, by frozen waves, found no imaginary mode at its own wavevectors.", "The remaining notes are on the crystal's structure and ground state.", "Without a U, the gap in r²SCAN of a compound with moments on an open d shell can be several times too narrow."]}, "run_times": {"this_property": ["Drawing of randomly displaced supercells: 2 s on 4 vCPUs (AMD EPYC).", "r²SCAN single point, 90 runs (spin-polarised): from 10 s (48 atoms, 4 k-points) to 51 s (80 atoms, 2×2×2 k-mesh) on 16 vCPUs, summing to 33 min.", "PBEsol+U single point (16 atoms, 36 k-points, spin-polarised): 16 s on 4 vCPUs (AMD EPYC).", "PBEsol+U single point (16 atoms, 150 k-points, spin-polarised): 22 s on 16 vCPUs (AMD EPYC).", "PBEsol+U relaxation (16 atoms, 36 k-points, spin-polarised, 6 steps): 17 s on 16 vCPUs (AMD EPYC).", "PBEsol+U single point with band energies, 2 runs (16 atoms, 150 k-points, spin-polarised): 23 s (bands at 21 k-points) and 55 s (bands at 91 k-points) on 16 vCPUs (AMD EPYC).", "PBEsol+U DFPT permittivity and Born charges with their ground state (16 atoms, 54 k-points, further k-points of its own for the field's response, spin-polarised): 55 s on 16 vCPUs (AMD EPYC).", "phono3py and FourPhonon, phonon Boltzmann transport with three-phonon scattering and randomly sampled four-phonon processes, after a fit of force constants to given forces (8 atoms, 1,350 three-phonon q-points): 3.8 min on 16 vCPUs (Intel Xeon).", "Together these used 11 vCPU-hours."]}}